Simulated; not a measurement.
{"formula": "CsAgAlF6", "space_group": "Pnma", "property": "Bader charges", "method": {"name": "r²SCAN, with Bader's analysis of the density", "program": "our DFT code", "known_error": "In our tests on over 100 crystals, our DFT code's and VASP's mean charges of an element differed by 0.01 e in the median, and by about 0.3 e at most, in perchlorates, where our DFT code's match a calculation with all the electrons."}, "notes": ["Sites are numbered by element in the order of the structure's list, and are given only where an element's atoms differ by 0.05 e or more.", "A Bader charge is not an oxidation state: in a salt it's usually smaller, and in an alloy it also counts how the atoms share the space.", "Our own script averages the atoms' charges, and gives any maximum of the density on a bond between two like atoms of a non-metal or metalloid to those atoms.", "The remaining notes are on the crystal's structure and ground state.", "r²SCAN can choose the wrong magnetic order, or give one to a crystal that really has none."], "caution": "The crystal's structure or ground state is in some doubt; see the notes after the results.", "structure": {"cell": {"a": 7.346, "b": 7.231, "c": 10.349}, "sites": [["Cs", "4c", 0.0271, 0.25, 0.3701], ["Ag", "4c", 0.2062, 0.25, 0.7453], ["Al", "4a", 0, 0, 0], ["F", "4c", 0.0457, 0.25, 0.0034], ["F", "4c", 0.4526, 0.25, 0.8384], ["F", "8d", 0.1237, 0.516, 0.8501], ["F", "8d", 0.2083, 0.5376, 0.0872]], "relaxed_in": "r²SCAN", "starting_structure": "a measured one from the Crystallography Open Database"}, "values": {"mean_charges_e": {"Cs": 0.95, "Ag": 1.31, "Al": 2.64, "F": -0.82}, "charges_of_unlike_sites_e": {"F1": -0.9, "F2": -0.63, "F3": -0.84, "F4": -0.85}, "mean_basin_volumes_Å3": {"Cs": 35.1, "Ag": 14.6, "Al": 3.0, "F": 14.1}}, "ground_state": {"method": "r²SCAN", "program": "our DFT code", "energy_above_hull_meV_per_atom": 0, "magnetic_order": "antiferromagnetic"}, "notes_on_the_results": {"notes": ["The remaining notes are on the crystal's structure and ground state.", "Without a U, the gap in r²SCAN of a compound with moments on an open d shell can be several times too narrow."]}, "run_times": {"this_property": ["Our DFT code, r²SCAN single point with Bader charges (36 atoms, 72 k-points, spin-polarised): 88 s on 16 vCPUs (AMD EPYC)."]}}